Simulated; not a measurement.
{"material": "amorphous Ti₀.₈Ta₀.₂O₂.₁ on 4H-SiC", "family": "amorphous insulators on GaN and silicon carbide", "design": {"channel": "4H-SiC", "host": "Ti", "guest": "Ta", "share": 0.2, "nitrogen": 0}, "what": "one periodic stack of amorphous Ti₀.₈Ta₀.₂O₂.₁ and 4H-SiC(0001), with two interfaces", "formula": "Ta6Ti24C120H24O75Si120", "method": "Quenched from the melt with the learned potential PET-MAD, and partly relaxed in r²SCAN with the channel's inner planes held. The barriers use this stack's line-up, HSE06 edges for the channel, and dielectric-dependent PBE0 edges for the vibrating glass. The channel is two mirrored halves, whose backs are capped with hydrogen and face each other across a gap.", "check_against_measurements": {"summary": "Barriers for holes were compared with 18 photoemission values from three groups, mostly of simple oxides on GaN. A change of insulator within one group's values was 0.63 eV off, against 1.03 eV for predicting no change, but among the metal oxides alone it was hardly better than predicting no change. Barriers for electrons failed the same check (1.6 eV off, no better than no change), and oxynitrides, the interface's own dipole and the other properties are unchecked.", "properties": {"barrier for holes": {"bar": "missed, with an error in a change of 0.63 eV, where 0.5 was allowed and predicting no change gives 1.03", "least_change_taken_as_resolved": "0.65 eV"}}, "failed": {"barrier for electrons": "an error in a change of 1.63 eV, against a bar of 0.50 and 1.60 for predicting no change"}}, "known_limit": "Against 12 measured cases on GaN and SiC, ten of this method's conduction edges were within about 0.8 eV, as often high as low. MgO's was about 3 eV too low, and that of an oxide of Al and Ti 1.5 eV too high. So a change in the barrier for electrons between insulators was no better than predicting none.", "caveats": ["By our own rule, a cell is partly crystallised if its cations' strongest Bragg peak is over half a perfect crystal's. Glassy ones have 0.15 to 0.4 of it, and some lie between.", "The hybrid's gaps of these glasses can miss those of real films by about 2 eV either way. Silica's is 9.9 eV against a measured 8.9 (Afanas'ev and Stesmans, 2000), and MgO's barriers on GaN are 2.3 eV for holes and 0.1 for electrons, against a measured 1.2 and 2.8 (Supardan and colleagues, 2019)."], "quench_ps": 13.8, "partly_crystallised": false, "strongest_bragg_peak_of_the_cations": 0.249, "barriers_ev": {"electrons": -0.242, "holes": 1.971}, "r2scan_gap_at_one_k_point_ev": 1.577, "largest_force_left_ev_angstrom": 0.121, "structure_from_learned_potential": {"lattice_angstrom": [[9.228, 5.328, 0.0], [-9.228, 5.328, 0.0], [0.0, 0.0, 44.636]], "sites_fractional": [["Si", 0.9996, 0.5026, 0.6131], ["Si", 0.1671, 0.8368, 0.6126], ["Si", 0.0007, 0.0036, 0.6139], ["Si", 0.1666, 0.3427, 0.6143], ["Si", 0.3312, 0.6708, 0.6133], ["Si", 0.3265, 0.1682, 0.6153], ["Si", 0.5022, 0.5155, 0.6171], ["Si", 0.6664, 0.8404, 0.6131], ["Si", 0.4959, 0.0036, 0.6132], ["Si", 0.6661, 0.3365, 0.6145], ["Si", 0.8342, 0.6708, 0.6138], ["Si", 0.8342, 0.1688, 0.6127], ["C", 0.165, 0.6684, 0.599], ["C", 0.3317, 0.0061, 0.599], ["C", 0.1647, 0.173, 0.6004], ["C", 0.3346, 0.5057, 0.6001], ["C", 0.4981, 0.8367, 0.5995], ["C", 0.4975, 0.3394, 0.6031], ["C", 0.6685, 0.6731, 0.6002], ["C", 0.8342, 0.0025, 0.5992], ["C", 0.6657, 0.1695, 0.6003], ["C", 0.8328, 0.5026, 0.5997], ["C", 0.9999, 0.8369, 0.5998], ["C", 0.9993, 0.3369, 0.5994], ["Si", 0.1663, 0.6666, 0.5572], ["Si", 0.3331, 0.0015, 0.5574], ["Si", 0.1664, 0.1679, 0.5579], ["Si", 0.334, 0.5008, 0.5579], ["Si", 0.4995, 0.8336, 0.5574], ["Si", 0.4992, 0.3347, 0.5589], ["Si", 0.6667, 0.6674, 0.5579], ["Si", 0.8336, 0.0, 0.5573], ["Si", 0.6663, 0.1672, 0.5577], ["Si", 0.8333, 0.5003, 0.5576], ["Si", 0.9997, 0.8339, 0.5576], ["Si", 0.0001, 0.334, 0.5573], ["C", 0.1667, 0.5, 0.5436], ["C", 0.3333, 0.8333, 0.5436], ["C", 0.1667, 1.0, 0.5436], ["C", 0.3333, 0.3333, 0.5436], ["C", 0.5, 0.6667, 0.5436], ["C", 0.5, 0.1667, 0.5436], ["C", 0.6667, 0.5, 0.5436], ["C", 0.8333, 0.8333, 0.5436], ["C", 0.6667, 1.0, 0.5436], ["C", 0.8333, 0.3333, 0.5436], ["C", 0.0, 0.6667, 0.5436], ["C", 0.0, 0.1667, 0.5436], ["Si", 0.1667, 0.5, 0.5011], ["Si", 0.3333, 0.8333, 0.5011], ["Si", 0.1667, 1.0, 0.5011], ["Si", 0.3333, 0.3333, 0.5011], ["Si", 0.5, 0.6667, 0.5011], ["Si", 0.5, 0.1667, 0.5011], ["Si", 0.6667, 0.5, 0.5011], ["Si", 0.8333, 0.8333, 0.5011], ["Si", 0.6667, 1.0, 0.5011], ["Si", 0.8333, 0.3333, 0.5011], ["Si", 0.0, 0.6667, 0.5011], ["Si", 0.0, 0.1667, 0.5011], ["C", 0.1667, 0.6667, 0.487], ["C", 0.3333, 0.0, 0.487], ["C", 0.1667, 0.1667, 0.487], ["C", 0.3333, 0.5, 0.487], ["C", 0.5, 0.8333, 0.487], ["C", 0.5, 0.3333, 0.487], ["C", 0.6667, 0.6667, 0.487], ["C", 0.8333, 0.0, 0.487], ["C", 0.6667, 0.1667, 0.487], ["C", 0.8333, 0.5, 0.487], ["C", 0.0, 0.8333, 0.487], ["C", 0.0, 0.3333, 0.487], ["Si", 0.1667, 0.6667, 0.4447], ["Si", 0.3333, 0.0, 0.4447], ["Si", 0.1667, 0.1667, 0.4447], ["Si", 0.3333, 0.5, 0.4447], ["Si", 0.5, 0.8333, 0.4447], ["Si", 0.5, 0.3333, 0.4447], ["Si", 0.6667, 0.6667, 0.4447], ["Si", 0.8333, 0.0, 0.4447], ["Si", 0.6667, 0.1667, 0.4447], ["Si", 0.8333, 0.5, 0.4447], ["Si", 0.0, 0.8333, 0.4447], ["Si", 0.0, 0.3333, 0.4447], ["C", 1.0, 0.5, 0.4307], ["C", 0.1667, 0.8333, 0.4307], ["C", 0.0, 0.0, 0.4307], ["C", 0.1667, 0.3333, 0.4307], ["C", 0.3333, 0.6667, 0.4307], ["C", 0.3333, 0.1667, 0.4307], ["C", 0.5, 0.5, 0.4307], ["C", 0.6667, 0.8333, 0.4307], ["C", 0.5, 1.0, 0.4307], ["C", 0.6667, 0.3333, 0.4307], ["C", 0.8333, 0.6667, 0.4307], ["C", 0.8333, 0.1667, 0.4307], ["Si", 1.0, 0.5, 0.3883], ["Si", 0.1667, 0.8333, 0.3883], ["Si", 0.0, 0.0, 0.3883], ["Si", 0.1667, 0.3333, 0.3883], ["Si", 0.3333, 0.6667, 0.3883], ["Si", 0.3333, 0.1667, 0.3883], ["Si", 0.5, 0.5, 0.3883], ["Si", 0.6667, 0.8333, 0.3883], ["Si", 0.5, 1.0, 0.3883], ["Si", 0.6667, 0.3333, 0.3883], ["Si", 0.8333, 0.6667, 0.3883], ["Si", 0.8333, 0.1667, 0.3883], ["C", 0.1667, 0.6667, 0.3742], ["C", 0.3333, 0.0, 0.3742], ["C", 0.1667, 0.1667, 0.3742], ["C", 0.3333, 0.5, 0.3742], ["C", 0.5, 0.8333, 0.3742], ["C", 0.5, 0.3333, 0.3742], ["C", 0.6667, 0.6667, 0.3742], ["C", 0.8333, 0.0, 0.3742], ["C", 0.6667, 0.1667, 0.3742], ["C", 0.8333, 0.5, 0.3742], ["C", 0.0, 0.8333, 0.3742], ["C", 0.0, 0.3333, 0.3742], ["H", 0.1667, 0.6667, 0.3502], ["H", 0.3333, 0.0, 0.3502], ["H", 0.1667, 0.1667, 0.3502], ["H", 0.3333, 0.5, 0.3502], ["H", 0.5, 0.8333, 0.3502], ["H", 0.5, 0.3333, 0.3502], ["H", 0.6667, 0.6667, 0.3502], ["H", 0.8333, 0.0, 0.3502], ["H", 0.6667, 0.1667, 0.3502], ["H", 0.8333, 0.5, 0.3502], ["H", 0.0, 0.8333, 0.3502], ["H", 0.0, 0.3333, 0.3502], ["Si", 0.9989, 0.4992, 0.0006], ["Si", 0.1657, 0.8334, 0.0022], ["Si", 0.9932, 0.9974, 0.9986], ["Si", 0.163, 0.3357, 0.9985], ["Si", 0.3283, 0.665, 0.9993], ["Si", 0.3327, 0.1681, 0.9994], ["Si", 0.4987, 0.5019, 0.0008], ["Si", 0.6641, 0.8366, 0.9999], ["Si", 0.4976, 0.9994, 0.0006], ["Si", 0.6659, 0.3348, 0.0012], ["Si", 0.8383, 0.6704, 0.9979], ["Si", 0.8279, 0.1654, 0.9995], ["C", 0.1652, 0.666, 0.015], ["C", 0.3328, 0.0022, 0.0141], ["C", 0.1633, 0.1666, 0.0118], ["C", 0.331, 0.5002, 0.0138], ["C", 0.4957, 0.8311, 0.0139], ["C", 0.4983, 0.3344, 0.0148], ["C", 0.6692, 0.6699, 0.0125], ["C", 0.8307, 0.0013, 0.0142], ["C", 0.6641, 0.1671, 0.0144], ["C", 0.8333, 0.5029, 0.0135], ["C", 0.9986, 0.835, 0.0143], ["C", 0.9958, 0.3308, 0.0139], ["Si", 0.1666, 0.6663, 0.0567], ["Si", 0.3336, 0.0009, 0.0565], ["Si", 0.1659, 0.1667, 0.0554], ["Si", 0.3327, 0.5, 0.0561], ["Si", 0.4991, 0.8326, 0.0563], ["Si", 0.4994, 0.3333, 0.0566], ["Si", 0.6678, 0.6675, 0.0557], ["Si", 0.8331, 0.0005, 0.0563], ["Si", 0.6665, 0.1667, 0.0565], ["Si", 0.8335, 0.5011, 0.0561], ["Si", 0.9991, 0.8334, 0.0563], ["Si", 0.9992, 0.3325, 0.0561], ["C", 0.1667, 0.5, 0.0704], ["C", 0.3333, 0.8333, 0.0704], ["C", 0.1667, 1.0, 0.0704], ["C", 0.3333, 0.3333, 0.0704], ["C", 0.5, 0.6667, 0.0704], ["C", 0.5, 0.1667, 0.0704], ["C", 0.6667, 0.5, 0.0704], ["C", 0.8333, 0.8333, 0.0704], ["C", 0.6667, 1.0, 0.0704], ["C", 0.8333, 0.3333, 0.0704], ["C", 0.0, 0.6667, 0.0704], ["C", 0.0, 0.1667, 0.0704], ["Si", 0.1667, 0.5, 0.1128], ["Si", 0.3333, 0.8333, 0.1128], ["Si", 0.1667, 1.0, 0.1128], ["Si", 0.3333, 0.3333, 0.1128], ["Si", 0.5, 0.6667, 0.1128], ["Si", 0.5, 0.1667, 0.1128], ["Si", 0.6667, 0.5, 0.1128], ["Si", 0.8333, 0.8333, 0.1128], ["Si", 0.6667, 1.0, 0.1128], ["Si", 0.8333, 0.3333, 0.1128], ["Si", 0.0, 0.6667, 0.1128], ["Si", 0.0, 0.1667, 0.1128], ["C", 0.1667, 0.6667, 0.1269], ["C", 0.3333, 0.0, 0.1269], ["C", 0.1667, 0.1667, 0.1269], ["C", 0.3333, 0.5, 0.1269], ["C", 0.5, 0.8333, 0.1269], ["C", 0.5, 0.3333, 0.1269], ["C", 0.6667, 0.6667, 0.1269], ["C", 0.8333, 0.0, 0.1269], ["C", 0.6667, 0.1667, 0.1269], ["C", 0.8333, 0.5, 0.1269], ["C", 0.0, 0.8333, 0.1269], ["C", 0.0, 0.3333, 0.1269], ["Si", 0.1667, 0.6667, 0.1692], ["Si", 0.3333, 0.0, 0.1692], ["Si", 0.1667, 0.1667, 0.1692], ["Si", 0.3333, 0.5, 0.1692], ["Si", 0.5, 0.8333, 0.1692], ["Si", 0.5, 0.3333, 0.1692], ["Si", 0.6667, 0.6667, 0.1692], ["Si", 0.8333, 0.0, 0.1692], ["Si", 0.6667, 0.1667, 0.1692], ["Si", 0.8333, 0.5, 0.1692], ["Si", 0.0, 0.8333, 0.1692], ["Si", 0.0, 0.3333, 0.1692], ["C", 1.0, 0.5, 0.1832], ["C", 0.1667, 0.8333, 0.1832], ["C", 0.0, 0.0, 0.1832], ["C", 0.1667, 0.3333, 0.1832], ["C", 0.3333, 0.6667, 0.1832], ["C", 0.3333, 0.1667, 0.1832], ["C", 0.5, 0.5, 0.1832], ["C", 0.6667, 0.8333, 0.1832], ["C", 0.5, 1.0, 0.1832], ["C", 0.6667, 0.3333, 0.1832], ["C", 0.8333, 0.6667, 0.1832], ["C", 0.8333, 0.1667, 0.1832], ["Si", 1.0, 0.5, 0.2256], ["Si", 0.1667, 0.8333, 0.2256], ["Si", 0.0, 0.0, 0.2256], ["Si", 0.1667, 0.3333, 0.2256], ["Si", 0.3333, 0.6667, 0.2256], ["Si", 0.3333, 0.1667, 0.2256], ["Si", 0.5, 0.5, 0.2256], ["Si", 0.6667, 0.8333, 0.2256], ["Si", 0.5, 1.0, 0.2256], ["Si", 0.6667, 0.3333, 0.2256], ["Si", 0.8333, 0.6667, 0.2256], ["Si", 0.8333, 0.1667, 0.2256], ["C", 0.1667, 0.6667, 0.2398], ["C", 0.3333, 0.0, 0.2398], ["C", 0.1667, 0.1667, 0.2398], ["C", 0.3333, 0.5, 0.2398], ["C", 0.5, 0.8333, 0.2398], ["C", 0.5, 0.3333, 0.2398], ["C", 0.6667, 0.6667, 0.2398], ["C", 0.8333, 0.0, 0.2398], ["C", 0.6667, 0.1667, 0.2398], ["C", 0.8333, 0.5, 0.2398], ["C", 0.0, 0.8333, 0.2398], ["C", 0.0, 0.3333, 0.2398], ["H", 0.1667, 0.6667, 0.2637], ["H", 0.3333, 0.0, 0.2637], ["H", 0.1667, 0.1667, 0.2637], ["H", 0.3333, 0.5, 0.2637], ["H", 0.5, 0.8333, 0.2637], ["H", 0.5, 0.3333, 0.2637], ["H", 0.6667, 0.6667, 0.2637], ["H", 0.8333, 0.0, 0.2637], ["H", 0.6667, 0.1667, 0.2637], ["H", 0.8333, 0.5, 0.2637], ["H", 0.0, 0.8333, 0.2637], ["H", 0.0, 0.3333, 0.2637], ["O", 0.1652, 0.6814, 0.6967], ["Ti", 0.2438, 0.3804, 0.7274], ["O", 0.4964, 0.2355, 0.8151], ["O", 0.5054, 0.9926, 0.9641], ["Ti", 0.3325, 0.8672, 0.6746], ["O", 0.7219, 0.8314, 0.7018], ["Ti", 0.8049, 0.0272, 0.6785], ["Ti", 0.6521, 0.0157, 0.9393], ["O", 0.6993, 0.4453, 0.8545], ["O", 0.7467, 0.7661, 0.8589], ["O", 0.6129, 0.6005, 0.8059], ["Ti", 0.5348, 0.7158, 0.6809], ["O", 0.351, 0.1824, 0.9626], ["O", 0.7666, 0.7529, 0.7574], ["O", 0.8007, 0.1485, 0.9626], ["O", 0.8369, 0.6599, 0.6504], ["Ti", 0.9557, 0.9482, 0.8456], ["Ta", 0.7536, 0.6231, 0.8335], ["Ta", 0.368, 0.7498, 0.7689], ["Ti", 0.2768, 0.4688, 0.8665], ["O", 0.4707, 0.8302, 0.6934], ["O", 0.9193, 0.0854, 0.8635], ["O", 0.4305, 0.1343, 0.8698], ["O", 0.0592, 0.9914, 0.7594], ["Ti", 0.8181, 0.8464, 0.9355], ["O", 0.2714, 0.9741, 0.6982], ["Ti", 0.1271, 0.7839, 0.7247], ["Ti", 0.6133, 0.7856, 0.889], ["O", 0.4875, 0.8544, 0.9085], ["O", 0.9385, 0.7677, 0.8262], ["Ta", 0.3965, 0.9565, 0.8922], ["O", 0.3456, 0.346, 0.8577], ["O", 0.0692, 0.3768, 0.7081], ["Ti", 0.2296, 0.4486, 0.794], ["Ta", 0.8802, 0.904, 0.7329], ["O", 0.9427, 0.8241, 0.9088], ["O", 0.1671, 0.3732, 0.6505], ["O", 0.3074, 0.6494, 0.9624], ["O", 0.0902, 0.2936, 0.7599], ["O", 0.8618, 0.6881, 0.9604], ["O", 0.1635, 0.8286, 0.9661], ["O", 0.476, 0.9959, 0.6493], ["O", 0.7706, 0.1939, 0.8064], ["O", 0.6216, 0.9301, 0.8493], ["Ti", 0.1576, 0.5074, 0.9405], ["O", 0.44, 0.6545, 0.8643], ["O", 0.8191, 0.5024, 0.7076], ["O", 0.1521, 0.0367, 0.8435], ["O", 0.6308, 0.4809, 0.7494], ["O", 0.2928, 0.1506, 0.6517], ["Ti", 0.5747, 0.5984, 0.766], ["O", 0.7341, 0.2346, 0.8583], ["O", 0.6596, 0.3385, 0.9645], ["O", 0.4444, 0.8916, 0.7999], ["O", 0.7626, 0.9573, 0.9118], ["O", 0.9991, 0.501, 0.6509], ["O", 0.5903, 0.1253, 0.9103], ["O", 0.786, 0.4807, 0.7986], ["Ti", 0.6926, 0.3077, 0.819], ["O", 0.0048, 0.0038, 0.6507], ["Ti", 0.32, 0.2031, 0.8327], ["O", 0.3218, 0.6748, 0.6503], ["O", 0.965, 0.9752, 0.9624], ["O", 0.2159, 0.2457, 0.8028], ["O", 0.5132, 0.564, 0.6524], ["O", 0.0683, 0.6128, 0.9146], ["Ti", 0.903, 0.2345, 0.7327], ["O", 0.1627, 0.4387, 0.8326], ["O", 0.2453, 0.2294, 0.7085], ["O", 0.8617, 0.0571, 0.7539], ["O", 0.512, 0.7318, 0.7499], ["O", 0.6825, 0.3475, 0.6511], ["Ti", 0.5095, 0.3453, 0.9472], ["O", 0.1569, 0.3569, 0.9622], ["O", 0.1779, 0.8388, 0.6485], ["O", 0.9045, 0.0139, 0.8117], ["O", 0.9741, 0.0783, 0.7008], ["O", 0.3676, 0.4508, 0.7602], ["O", 0.0138, 0.8685, 0.7071], ["O", 0.6641, 0.8586, 0.6499], ["Ti", 0.1727, 0.5093, 0.6776], ["O", 0.4998, 0.4946, 0.964], ["O", 0.3883, 0.6366, 0.8051], ["O", 0.8426, 0.1588, 0.6488], ["Ta", 0.048, 0.7555, 0.9316], ["O", 0.2028, 0.4574, 0.9026], ["O", 0.0066, 0.4994, 0.9644], ["Ti", 0.787, 0.1069, 0.8409], ["Ti", 0.4433, 0.7976, 0.8343], ["O", 0.6446, 0.6883, 0.9153], ["O", 0.5578, 0.3753, 0.9083], ["Ti", 0.6061, 0.2719, 0.8838], ["O", 0.8346, 0.3359, 0.7503], ["O", 0.1908, 0.5648, 0.7686], ["O", 0.23, 0.9096, 0.9119], ["O", 0.9854, 0.6671, 0.7505], ["O", 0.6673, 0.8533, 0.9632], ["O", 0.7629, 0.1294, 0.7047], ["O", 0.3288, 0.8403, 0.8576], ["Ta", 0.1542, 0.0597, 0.6838], ["Ti", 0.0369, 0.1149, 0.7815], ["O", 0.3389, 0.5369, 0.7001], ["Ti", 0.8337, 0.5046, 0.6692], ["Ti", 0.8129, 0.4978, 0.752], ["O", 0.2901, 0.8472, 0.7473]]}, "structure_after_r2scan": {"lattice_angstrom": [[9.228, 5.328, 0.0], [-9.228, 5.328, 0.0], [0.0, 0.0, 44.636]], "sites_fractional": [["Si", 0.0002, 0.4997, 0.6135], ["Si", 0.1672, 0.8364, 0.6138], ["Si", 0.9999, 0.0001, 0.6135], ["Si", 0.1671, 0.3389, 0.6139], ["Si", 0.3304, 0.6674, 0.6133], ["Si", 0.3282, 0.1655, 0.6148], ["Si", 0.5029, 0.5121, 0.6167], ["Si", 0.6672, 0.837, 0.613], ["Si", 0.4969, 0.0001, 0.6133], ["Si", 0.6666, 0.3338, 0.6146], ["Si", 0.834, 0.6672, 0.614], ["Si", 0.8352, 0.1658, 0.6132], ["C", 0.1649, 0.668, 0.5998], ["C", 0.3327, 0.003, 0.5993], ["C", 0.1651, 0.1698, 0.6004], ["C", 0.3348, 0.503, 0.6001], ["C", 0.4986, 0.8336, 0.5997], ["C", 0.4984, 0.337, 0.6031], ["C", 0.6691, 0.6704, 0.6002], ["C", 0.8341, 0.0, 0.599], ["C", 0.6664, 0.1669, 0.6007], ["C", 0.8332, 0.5, 0.5998], ["C", 0.0001, 0.8341, 0.6001], ["C", 0.9996, 0.3344, 0.5995], ["Si", 0.1661, 0.6668, 0.5575], ["Si", 0.3331, 0.0006, 0.5575], ["Si", 0.1663, 0.1673, 0.5578], ["Si", 0.334, 0.5005, 0.5578], ["Si", 0.4995, 0.833, 0.5575], ["Si", 0.4994, 0.3342, 0.5588], ["Si", 0.667, 0.6671, 0.5578], ["Si", 0.8336, 0.9996, 0.5572], ["Si", 0.6665, 0.1667, 0.5579], ["Si", 0.8335, 0.4999, 0.5576], ["Si", 0.9999, 0.8332, 0.5577], ["Si", 0.9999, 0.3335, 0.5574], ["C", 0.1667, 0.5, 0.5436], ["C", 0.3333, 0.8333, 0.5436], ["C", 0.1667, 1.0, 0.5436], ["C", 0.3333, 0.3333, 0.5436], ["C", 0.5, 0.6667, 0.5436], ["C", 0.5, 0.1667, 0.5436], ["C", 0.6667, 0.5, 0.5436], ["C", 0.8333, 0.8333, 0.5436], ["C", 0.6667, 1.0, 0.5436], ["C", 0.8333, 0.3333, 0.5436], ["C", 0.0, 0.6667, 0.5436], ["C", 0.0, 0.1667, 0.5436], ["Si", 0.1667, 0.5, 0.5011], ["Si", 0.3333, 0.8333, 0.5011], ["Si", 0.1667, 1.0, 0.5011], ["Si", 0.3333, 0.3333, 0.5011], ["Si", 0.5, 0.6667, 0.5011], ["Si", 0.5, 0.1667, 0.5011], ["Si", 0.6667, 0.5, 0.5011], ["Si", 0.8333, 0.8333, 0.5011], ["Si", 0.6667, 1.0, 0.5011], ["Si", 0.8333, 0.3333, 0.5011], ["Si", 0.0, 0.6667, 0.5011], ["Si", 0.0, 0.1667, 0.5011], ["C", 0.1667, 0.6667, 0.487], ["C", 0.3333, 0.0, 0.487], ["C", 0.1667, 0.1667, 0.487], ["C", 0.3333, 0.5, 0.487], ["C", 0.5, 0.8333, 0.487], ["C", 0.5, 0.3333, 0.487], ["C", 0.6667, 0.6667, 0.487], ["C", 0.8333, 0.0, 0.487], ["C", 0.6667, 0.1667, 0.487], ["C", 0.8333, 0.5, 0.487], ["C", 0.0, 0.8333, 0.487], ["C", 0.0, 0.3333, 0.487], ["Si", 0.1667, 0.6667, 0.4447], ["Si", 0.3333, 0.0, 0.4447], ["Si", 0.1667, 0.1667, 0.4447], ["Si", 0.3333, 0.5, 0.4447], ["Si", 0.5, 0.8333, 0.4447], ["Si", 0.5, 0.3333, 0.4447], ["Si", 0.6667, 0.6667, 0.4447], ["Si", 0.8333, 0.0, 0.4447], ["Si", 0.6667, 0.1667, 0.4447], ["Si", 0.8333, 0.5, 0.4447], ["Si", 0.0, 0.8333, 0.4447], ["Si", 0.0, 0.3333, 0.4447], ["C", 1.0, 0.5, 0.4307], ["C", 0.1667, 0.8333, 0.4307], ["C", 0.0, 0.0, 0.4307], ["C", 0.1667, 0.3333, 0.4307], ["C", 0.3333, 0.6667, 0.4307], ["C", 0.3333, 0.1667, 0.4307], ["C", 0.5, 0.5, 0.4307], ["C", 0.6667, 0.8333, 0.4307], ["C", 0.5, 1.0, 0.4307], ["C", 0.6667, 0.3333, 0.4307], ["C", 0.8333, 0.6667, 0.4307], ["C", 0.8333, 0.1667, 0.4307], ["Si", 1.0, 0.5, 0.3883], ["Si", 0.1667, 0.8333, 0.3883], ["Si", 0.0, 0.0, 0.3883], ["Si", 0.1667, 0.3333, 0.3883], ["Si", 0.3333, 0.6667, 0.3883], ["Si", 0.3333, 0.1667, 0.3883], ["Si", 0.5, 0.5, 0.3883], ["Si", 0.6667, 0.8333, 0.3883], ["Si", 0.5, 1.0, 0.3883], ["Si", 0.6667, 0.3333, 0.3883], ["Si", 0.8333, 0.6667, 0.3883], ["Si", 0.8333, 0.1667, 0.3883], ["C", 0.1667, 0.6667, 0.3742], ["C", 0.3333, 0.0, 0.3742], ["C", 0.1667, 0.1667, 0.3742], ["C", 0.3333, 0.5, 0.3742], ["C", 0.5, 0.8333, 0.3742], ["C", 0.5, 0.3333, 0.3742], ["C", 0.6667, 0.6667, 0.3742], ["C", 0.8333, 0.0, 0.3742], ["C", 0.6667, 0.1667, 0.3742], ["C", 0.8333, 0.5, 0.3742], ["C", 0.0, 0.8333, 0.3742], ["C", 0.0, 0.3333, 0.3742], ["H", 0.1667, 0.6667, 0.3502], ["H", 0.3333, 0.0, 0.3502], ["H", 0.1667, 0.1667, 0.3502], ["H", 0.3333, 0.5, 0.3502], ["H", 0.5, 0.8333, 0.3502], ["H", 0.5, 0.3333, 0.3502], ["H", 0.6667, 0.6667, 0.3502], ["H", 0.8333, 0.0, 0.3502], ["H", 0.6667, 0.1667, 0.3502], ["H", 0.8333, 0.5, 0.3502], ["H", 0.0, 0.8333, 0.3502], ["H", 0.0, 0.3333, 0.3502], ["Si", 0.0018, 0.5021, 0.0], ["Si", 0.168, 0.8323, 0.0022], ["Si", 0.9961, 0.9945, 0.9994], ["Si", 0.1633, 0.3325, 0.9988], ["Si", 0.3309, 0.6619, 0.9993], ["Si", 0.335, 0.1658, 0.9995], ["Si", 0.4996, 0.4976, 0.0004], ["Si", 0.667, 0.8315, 0.0004], ["Si", 0.5007, 0.9952, 0.9999], ["Si", 0.6674, 0.332, 0.0014], ["Si", 0.8388, 0.6658, 0.9995], ["Si", 0.8296, 0.1618, 0.9992], ["C", 0.1684, 0.6655, 0.0149], ["C", 0.3357, 0.9999, 0.0137], ["C", 0.1652, 0.1647, 0.0119], ["C", 0.3321, 0.497, 0.0136], ["C", 0.4983, 0.828, 0.0138], ["C", 0.4999, 0.3319, 0.0149], ["C", 0.6692, 0.6652, 0.013], ["C", 0.8329, 0.9987, 0.0143], ["C", 0.6657, 0.1641, 0.014], ["C", 0.8347, 0.4992, 0.014], ["C", 0.0009, 0.8325, 0.0148], ["C", 0.9966, 0.331, 0.013], ["Si", 0.1671, 0.6662, 0.0567], ["Si", 0.3343, 0.0004, 0.0563], ["Si", 0.1663, 0.1663, 0.0555], ["Si", 0.3329, 0.4994, 0.0561], ["Si", 0.4993, 0.8319, 0.0562], ["Si", 0.4997, 0.3329, 0.0567], ["Si", 0.6674, 0.6665, 0.056], ["Si", 0.8333, 1.0, 0.0563], ["Si", 0.6665, 0.166, 0.0563], ["Si", 0.8338, 0.5002, 0.0564], ["Si", 0.9996, 0.8331, 0.0566], ["Si", 0.9989, 0.3326, 0.0558], ["C", 0.1667, 0.5, 0.0704], ["C", 0.3333, 0.8333, 0.0704], ["C", 0.1667, 1.0, 0.0704], ["C", 0.3333, 0.3333, 0.0704], ["C", 0.5, 0.6667, 0.0704], ["C", 0.5, 0.1667, 0.0704], ["C", 0.6667, 0.5, 0.0704], ["C", 0.8333, 0.8333, 0.0704], ["C", 0.6667, 1.0, 0.0704], ["C", 0.8333, 0.3333, 0.0704], ["C", 0.0, 0.6667, 0.0704], ["C", 0.0, 0.1667, 0.0704], ["Si", 0.1667, 0.5, 0.1128], ["Si", 0.3333, 0.8333, 0.1128], ["Si", 0.1667, 1.0, 0.1128], ["Si", 0.3333, 0.3333, 0.1128], ["Si", 0.5, 0.6667, 0.1128], ["Si", 0.5, 0.1667, 0.1128], ["Si", 0.6667, 0.5, 0.1128], ["Si", 0.8333, 0.8333, 0.1128], ["Si", 0.6667, 1.0, 0.1128], ["Si", 0.8333, 0.3333, 0.1128], ["Si", 0.0, 0.6667, 0.1128], ["Si", 0.0, 0.1667, 0.1128], ["C", 0.1667, 0.6667, 0.1269], ["C", 0.3333, 0.0, 0.1269], ["C", 0.1667, 0.1667, 0.1269], ["C", 0.3333, 0.5, 0.1269], ["C", 0.5, 0.8333, 0.1269], ["C", 0.5, 0.3333, 0.1269], ["C", 0.6667, 0.6667, 0.1269], ["C", 0.8333, 0.0, 0.1269], ["C", 0.6667, 0.1667, 0.1269], ["C", 0.8333, 0.5, 0.1269], ["C", 0.0, 0.8333, 0.1269], ["C", 0.0, 0.3333, 0.1269], ["Si", 0.1667, 0.6667, 0.1692], ["Si", 0.3333, 0.0, 0.1692], ["Si", 0.1667, 0.1667, 0.1692], ["Si", 0.3333, 0.5, 0.1692], ["Si", 0.5, 0.8333, 0.1692], ["Si", 0.5, 0.3333, 0.1692], ["Si", 0.6667, 0.6667, 0.1692], ["Si", 0.8333, 0.0, 0.1692], ["Si", 0.6667, 0.1667, 0.1692], ["Si", 0.8333, 0.5, 0.1692], ["Si", 0.0, 0.8333, 0.1692], ["Si", 0.0, 0.3333, 0.1692], ["C", 1.0, 0.5, 0.1832], ["C", 0.1667, 0.8333, 0.1832], ["C", 0.0, 0.0, 0.1832], ["C", 0.1667, 0.3333, 0.1832], ["C", 0.3333, 0.6667, 0.1832], ["C", 0.3333, 0.1667, 0.1832], ["C", 0.5, 0.5, 0.1832], ["C", 0.6667, 0.8333, 0.1832], ["C", 0.5, 1.0, 0.1832], ["C", 0.6667, 0.3333, 0.1832], ["C", 0.8333, 0.6667, 0.1832], ["C", 0.8333, 0.1667, 0.1832], ["Si", 1.0, 0.5, 0.2256], ["Si", 0.1667, 0.8333, 0.2256], ["Si", 0.0, 0.0, 0.2256], ["Si", 0.1667, 0.3333, 0.2256], ["Si", 0.3333, 0.6667, 0.2256], ["Si", 0.3333, 0.1667, 0.2256], ["Si", 0.5, 0.5, 0.2256], ["Si", 0.6667, 0.8333, 0.2256], ["Si", 0.5, 1.0, 0.2256], ["Si", 0.6667, 0.3333, 0.2256], ["Si", 0.8333, 0.6667, 0.2256], ["Si", 0.8333, 0.1667, 0.2256], ["C", 0.1667, 0.6667, 0.2398], ["C", 0.3333, 0.0, 0.2398], ["C", 0.1667, 0.1667, 0.2398], ["C", 0.3333, 0.5, 0.2398], ["C", 0.5, 0.8333, 0.2398], ["C", 0.5, 0.3333, 0.2398], ["C", 0.6667, 0.6667, 0.2398], ["C", 0.8333, 0.0, 0.2398], ["C", 0.6667, 0.1667, 0.2398], ["C", 0.8333, 0.5, 0.2398], ["C", 0.0, 0.8333, 0.2398], ["C", 0.0, 0.3333, 0.2398], ["H", 0.1667, 0.6667, 0.2637], ["H", 0.3333, 0.0, 0.2637], ["H", 0.1667, 0.1667, 0.2637], ["H", 0.3333, 0.5, 0.2637], ["H", 0.5, 0.8333, 0.2637], ["H", 0.5, 0.3333, 0.2637], ["H", 0.6667, 0.6667, 0.2637], ["H", 0.8333, 0.0, 0.2637], ["H", 0.6667, 0.1667, 0.2637], ["H", 0.8333, 0.5, 0.2637], ["H", 0.0, 0.8333, 0.2637], ["H", 0.0, 0.3333, 0.2637], ["O", 0.1727, 0.6651, 0.6974], ["Ti", 0.2587, 0.3552, 0.7259], ["O", 0.5214, 0.204, 0.8154], ["O", 0.515, 0.9812, 0.9636], ["Ti", 0.341, 0.8529, 0.6746], ["O", 0.7384, 0.8167, 0.7003], ["Ti", 0.8332, 0.014, 0.6756], ["Ti", 0.662, 0.9917, 0.9401], ["O", 0.7202, 0.4136, 0.8556], ["O", 0.7801, 0.7388, 0.8597], ["O", 0.6498, 0.5876, 0.806], ["Ti", 0.5504, 0.7061, 0.6816], ["O", 0.3549, 0.1784, 0.9628], ["O", 0.779, 0.7109, 0.7529], ["O", 0.8059, 0.1372, 0.9622], ["O", 0.8362, 0.6529, 0.6508], ["Ti", 0.979, 0.9158, 0.8449], ["Ta", 0.7851, 0.5913, 0.8328], ["Ta", 0.3887, 0.7189, 0.7671], ["Ti", 0.3099, 0.4422, 0.8665], ["O", 0.477, 0.8141, 0.6935], ["O", 0.9455, 0.0585, 0.8623], ["O", 0.4391, 0.094, 0.8692], ["O", 0.076, 0.9527, 0.7577], ["Ti", 0.8422, 0.8293, 0.937], ["O", 0.2869, 0.9592, 0.7001], ["Ti", 0.1418, 0.7665, 0.7265], ["Ti", 0.6442, 0.7617, 0.889], ["O", 0.5078, 0.8226, 0.9076], ["O", 0.9704, 0.7394, 0.8269], ["Ta", 0.4084, 0.9149, 0.8913], ["O", 0.3715, 0.3136, 0.8572], ["O", 0.0819, 0.3557, 0.7089], ["Ti", 0.2546, 0.4177, 0.7931], ["Ta", 0.8937, 0.8748, 0.7312], ["O", 0.9651, 0.7933, 0.9128], ["O", 0.1696, 0.3644, 0.6503], ["O", 0.3147, 0.6431, 0.9621], ["O", 0.1102, 0.2617, 0.7594], ["O", 0.8624, 0.6753, 0.9625], ["O", 0.1676, 0.8289, 0.9658], ["O", 0.4775, 0.9853, 0.6496], ["O", 0.8026, 0.1719, 0.8073], ["O", 0.6481, 0.8977, 0.8478], ["Ti", 0.181, 0.499, 0.9381], ["O", 0.4729, 0.623, 0.8628], ["O", 0.8232, 0.4863, 0.7081], ["O", 0.1761, 0.0058, 0.844], ["O", 0.6412, 0.4373, 0.7544], ["O", 0.2964, 0.1431, 0.6511], ["Ti", 0.5913, 0.5668, 0.7667], ["O", 0.746, 0.197, 0.859], ["O", 0.6622, 0.3357, 0.9646], ["O", 0.4696, 0.8561, 0.7986], ["O", 0.7824, 0.9336, 0.9119], ["O", 0.9989, 0.4951, 0.6513], ["O", 0.6, 0.0918, 0.9095], ["O", 0.812, 0.4574, 0.8011], ["Ti", 0.7171, 0.2795, 0.82], ["O", 0.999, 0.9952, 0.6507], ["Ti", 0.3424, 0.1694, 0.8323], ["O", 0.3166, 0.6671, 0.6503], ["O", 0.9725, 0.9696, 0.9631], ["O", 0.2391, 0.2129, 0.8018], ["O", 0.5169, 0.5578, 0.6523], ["O", 0.0894, 0.5776, 0.9126], ["Ti", 0.9237, 0.2083, 0.7334], ["O", 0.1985, 0.4157, 0.8327], ["O", 0.2621, 0.2062, 0.7074], ["O", 0.8814, 0.0254, 0.7543], ["O", 0.5291, 0.6989, 0.7468], ["O", 0.6834, 0.3433, 0.6514], ["Ti", 0.5117, 0.3372, 0.9465], ["O", 0.1515, 0.347, 0.9624], ["O", 0.1769, 0.8465, 0.6505], ["O", 0.9314, 0.978, 0.8104], ["O", 0.9971, 0.0556, 0.7017], ["O", 0.3853, 0.4192, 0.7584], ["O", 0.0212, 0.8363, 0.7051], ["O", 0.672, 0.8525, 0.6501], ["Ti", 0.1816, 0.4964, 0.6784], ["O", 0.4995, 0.4859, 0.9637], ["O", 0.4205, 0.602, 0.8021], ["O", 0.8479, 0.152, 0.6492], ["Ta", 0.0546, 0.7068, 0.9348], ["O", 0.2463, 0.4433, 0.9037], ["O", 0.0176, 0.5241, 0.9634], ["Ti", 0.8101, 0.08, 0.8417], ["Ti", 0.4715, 0.7632, 0.8329], ["O", 0.668, 0.6644, 0.9163], ["O", 0.5558, 0.3368, 0.9074], ["Ti", 0.6112, 0.2361, 0.8838], ["O", 0.8523, 0.3111, 0.7503], ["O", 0.2118, 0.5345, 0.7689], ["O", 0.2435, 0.8545, 0.9121], ["O", 0.0042, 0.6394, 0.7514], ["O", 0.6743, 0.8394, 0.9634], ["O", 0.7892, 0.1033, 0.7052], ["O", 0.3531, 0.7999, 0.8562], ["Ta", 0.1646, 0.0334, 0.6825], ["Ti", 0.0606, 0.0803, 0.7803], ["O", 0.3467, 0.5196, 0.6997], ["Ti", 0.8359, 0.4981, 0.669], ["Ti", 0.8286, 0.4706, 0.7506], ["O", 0.3081, 0.8187, 0.7478]]}, "definitions": "The barrier for holes is the channel's valence edge less the insulator's, and that for electrons is the insulator's conduction edge less the channel's. By our own rule, the glass's valence edge passes over one filled level for every 20 anions, which in oxides usually puts it 0.2 to 0.7 eV under the highest, and with nitrogen can put it further. Its conduction edge passes over up to as many empty levels that are spread over fewer than ten atoms.", "run_times": ["r²SCAN and HSE06 on the channel's crystal (8 atoms): 8 s on 16 vCPUs (Intel Xeon).", "melt, quench and vibrations of the glass with PET-MAD, 6 runs (93 atoms): 1,829 to 2,070 s each on 4 vCPUs (AMD EPYC).", "r²SCAN relaxation of the glass in the DFT code, 6 runs (93 atoms): 192 to 493 s each on 16 vCPUs (AMD EPYC, Intel Xeon).", "levels of the glass in the DFT code, once with HSE06 and twice with dielectric-dependent PBE0, 6 runs (93 atoms): 245 to 669 s each on 16 vCPUs (AMD EPYC, Intel Xeon).", "melt and quench of the insulator on the channel with PET-MAD, 10 runs (273 atoms): 1,350 to 2,821 s each on 16 vCPUs (AMD EPYC).", "r²SCAN relaxation of the stack in the DFT code, 10 runs (369 atoms): 240 to 764 s each on 16 vCPUs (Intel Xeon)."]}